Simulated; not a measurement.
{"formula": "Sb2Se3", "space_group": "Pnma", "property": "point defect", "of": {"defect": "Sb on Se's site", "site": ["Se", "4c", 0.1109, 0.25, 0.961]}, "method": {"name": "r²SCAN+rVV10 supercell at one k-point, searched from several starting structures in PBEsol, corrected for its size, and set against HSE06's band edges", "program": "VASP 6.6.1, with our DFT code for the band edges and the permittivity, and pydefect 0.10.1 for the correction"}, "notes": ["Charges from +1 to −1 were calculated, in a supercell of 60 atoms whose images lie 11.5 Å apart. There, at one mean-value k-point, away from Γ, VASP relaxed 13 defect structures with PBEsol, and then, with r²SCAN+rVV10, the best at each charge that the defect held. A relaxation stops, often at its first step in the second functional, once it is predicted to gain under 4 meV more in the first or 8 meV in the second, and that gain is counted. One that runs out of steps may have up to 50 meV left. The size correction (after Kumagai and Oba) uses a static permittivity of 11.5 to 16.3 by axis. Of three sites it is on the one that is lowest at a charge of −1, by 0.02 and 0.38 eV in PBEsol. Its other charges were started only there, and on another site its levels may differ.", "Only the nearest neighbours are listed, so longer bonds may be left out.", "The remaining notes are on the crystal's structure and ground state.", "A crystal with this formula and space group has been made, but this one began from another, predicted structure, and needn't have the same arrangement of atoms.", "Without spin–orbit coupling, a narrow gap in r²SCAN+rVV10 of a compound of Sb, Te, Hg or Tl can be too wide as well as too narrow."], "caution": "Some of these results are doubtful; see the notes after them.", "values": {"host_band_gap_eV": 0.89, "stable_charges": null, "transition_levels": [{"charges": "+1/-1", "above_valence_band_eV": null, "below_conduction_band_eV": null}], "formation_energy_with_fermi_level_at_valence_band_top_eV": {"+1": null, "0": 1.4, "-1": 1.7}, "formation_energy_with_fermi_level_in_mid_gap_eV": null, "growth_for_these_energies": {"favours_the_defect": "most", "chemical_potentials_from_elements_at_0_K_eV": {"Sb": -0.2, "Se": -0.26}, "in_equilibrium_with": ["the phases into which the crystal would decompose, in its place", "solid SbSe₂ (structure by analogy)", "solid Sb₈Se₉ (structure by analogy)"]}, "capture_of_a_carrier": {"charge_before": 0, "captures": "electron", "zero_phonon_line_eV": 0.58, "relaxation_energy_eV": 0.19, "mean_phonon_energy_meV": 16, "huang_rhys_factor": null, "classical_barrier_to_nonradiative_capture_eV": null, "emission_peak_if_radiative_eV": 0.39, "emission_width_at_300_K_eV": 0.24}}, "structure": {"cell": {"a": 12.557, "b": 3.818, "c": 12.446}, "sites": [["Sb", "4c", 0.0339, 0.25, 0.2383], ["Sb", "4c", 0.2453, 0.25, 0.442], ["Se", "4c", 0.1109, 0.25, 0.961], ["Se", "4c", 0.2403, 0.25, 0.2336], ["Se", "4c", 0.485, 0.25, 0.8837]], "relaxed_in": "r²SCAN+rVV10", "starting_structure": "a calculated one from the Alexandria database"}, "ground_state": {"method": "r²SCAN+rVV10", "program": "our DFT code", "energy_above_hull_meV_per_atom": 67, "magnetic_order": "none"}, "notes_on_the_results": {"notes": ["The perfect crystal gains by a distortion that a defect or a carrier set off in another calculation, so it is probably unstable at 0 K, and these numbers are for the undistorted form.", "Aligned by the mean electrostatic potential, HSE06's valence-band top lies 0.15 eV below r²SCAN+rVV10's, and its conduction-band bottom 0.17 eV above r²SCAN+rVV10's, whose gap is 0.56 eV with the supercell's settings. These values leave out spin–orbit coupling, which narrows the ground state's gap by 0.07 eV. Unless it is said below, a deep level stays put while those edges move, so its depth changes by that edge's shift.", "At a charge of −1, it has 5 Sb at 2.86 to 3.43 Å and 2 Se at 3.28 to 3.32 Å, where Se had 3 Sb at 2.64 to 3.58 Å and 1 Se at 3.51 Å, and lies 0.4 Å off the site. At a charge of +1, it has 1 Se at 2.65 Å and 2 Sb at 2.90 Å, where Se had 2 Sb at 2.64 Å, and lies 0.5 Å off the site, and one Sb atom has moved 1.1 Å off its site.", "These energies put the crystal 17 meV per atom above its competing phases of other formulas, which is within the functional's error, so it is taken as level with them, which narrows the chemical potentials' range or fixes them.", "At a charge of 0 the defect can capture an electron from the conduction-band bottom, which frees 0.58 eV. The atoms then move, by 5.9 amu^½ Å in mass-weighted distance, and give 0.19 eV to phonons, so the emission peaks at 0.39 eV. Of that relaxation, 0.06 eV is the correction for the cell's size, mostly for the ions' polarisation beyond it. The motion and its forces are only those within the cell. By the forces that set off that motion, the phonons' mean energy is 16 meV. That makes the band 0.13 eV wide at half its height in the cold, and 0.24 eV at 300 K. The classical barrier to capture and the Huang–Rhys factor are too sensitive to the small forces that were left on the initial structure to be given. Any error in HSE06's gap passes into these energies. This capture is at the level (0/−1), 0.31 eV above the valence-band top and 0.58 eV below the conduction-band bottom. That isn't among the levels above, since the state at a charge of 0 didn't come out stable. In that state, with one unpaired electron and 36% of the atoms' spin on one Sb, it has 4 Sb at 2.86 to 3.44 Å and 2 Se at 3.33 to 3.36 Å, where Se had 3 Sb at 2.64 to 3.62 Å and 2 Se at 3.51 Å, and lies 0.3 Å off the site. Stiff modes rule the phonons' mean energy, so a Huang–Rhys factor made from it would be a lower bound. In our tests in GaN, this method's emission peaks were 0.15 to 0.9 eV too low.", "This method gives each carrier all of its band edge's move from r²SCAN to HSE06, or none of it, though a carrier may really take a part. Carriers in a wide orbital are given all of it, which raises the calculated state by 0.1 eV at a charge of 0, and may be too much. That leaves the list of stable charges and the level (+1/−1) unsettled.", "With two or more holes, this defect may have a lower structure than the search found, since the atoms around it can then bond or move in more ways than were tried. So the values that this is likeliest to change aren't given, and the others are for the structures that were found.", "The remaining notes are on the crystal's structure and ground state.", "The crystal lies 67 meV per atom above another structure of this formula, a measured one (COD 1537807) in space group Pnma too but with its atoms arranged differently."], "on_the_method": {"known_error": "This sort of defect wasn't checked systematically, but donors' levels deeper than 0.1 eV were 0.4 eV from measured ones on average, and anion vacancies' 0.6 eV; formation energies were 0.5 eV off for Schottky and Frenkel pairs, nearly all in halides, and a like calculation of neutral oxygen vacancies was 0.8 eV off."}}, "run_times": {"this_property": ["Our DFT code, r²SCAN single point (20 atoms, 20 k-points): 20 s on 4 vCPUs (AMD EPYC).", "Our DFT code, r²SCAN single point (20 atoms, 90 k-points): 13 s on 16 vCPUs (AMD EPYC).", "Our DFT code, r²SCAN single point with band energies (20 atoms, 40 k-points, bands at 74 k-points): 32 s on 16 vCPUs (AMD EPYC).", "Our DFT code, r²SCAN single point with band energies, 2 runs (20 atoms, bands at 4 k-points): 17 s (32 k-points) and 30 s (40 k-points) on 4 vCPUs (AMD EPYC).", "Our DFT code, HSE06 single point with band energies (20 atoms, 32 k-points, bands at 1 k-point): 3.0 min on 32 vCPUs (AMD EPYC).", "Our DFT code, r²SCAN DFPT Γ-point phonons, permittivity and Born charges with their ground state (20 atoms, 90 k-points, further k-points of its own for the field's response): 4.6 min on 16 vCPUs (Intel Xeon).", "pydefect, finite-size charge corrections, 14 runs: 2 to 3 s each on 4 vCPUs (Intel Xeon), summing to 30 s.", "Its runs, timed or not, include those on the perfect crystal, and any on an element, but not those behind its hull of competing phases."]}}